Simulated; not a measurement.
{"fragment": "CH3C(C)NC", "formula": "C4H3N", "covered_by": "I*, 2 in the cell, or 2.2 a nm²", "face": "CoAl(110)", "about": "Part of a network of reactions for the thermal atomic layer deposition of CoAl on itself. The slab was cut from the crystal at rev-vdW-DF2's lattice (a = 2.839 Å), and is 6.2 Å thick, with its lowest 50% of atoms held and Al and Co outermost. It's the face that NiAl and RhAl have lowest in rev-vdW-DF2, and its surface energy is 5% above that of CoAl's own lowest, (210), at the middle of the film's range of chemical potentials. In rev-vdW-DF2's tests of this slab with Cl, CO and an adatom, a finer k-mesh than the energies' moved an energy of adsorption by up to 0.02 eV (0.8%), a wider cell (where the site was the same) by 0.006 eV (0.3%), and more held layers by 0.04 eV (1.9%), where the percentages are of those energies' mean size. The clean slab has no moment in rev-vdW-DF2, but r²SCAN+rVV10 has a magnetic state that is 41 meV an atom lower, which isn't used.", "method": "Plane-wave PAW DFT in our DFT code. rev-vdW-DF2 made the structures and vibrations, from starts that learned potentials proposed, and r²SCAN+rVV10, optB88-vdW and RPBE are single points on those structures. optB88-vdW is close kin to rev-vdW-DF2, so their agreement shows little. RPBE has no dispersion, so it binds large fragments too weakly, to the slab and to each other. A star marks what is adsorbed. Energies are electronic, with no zero-point energy unless they say so. PET-MAD ran with D3 dispersion. The slab is Al32Co32, with its lowest 32 atoms held, in a cell of 0.91 nm² by 25 Å, with a dipole correction. Its k-mesh is 2×2 shifted for structures and 3×3 shifted for energies, which are extrapolated from a Gaussian smearing of 0.2 eV. Each energy had a search for lower electronic states. rev-vdW-DF2's also tested for a magnet, and the other methods have spin only where it found one. In a bond or a structure the slab's atoms are marked (s) and the layer's (l), and z is from the slab's highest atom under the layer alone. Atoms count as bonded within 1.22 times the sum of their covalent radii plus 0.1 Å, and hollows of different stacking aren't told apart. Wavenumbers are with the slab held still, so by the reduced mass the stretch of a bond to one of its atoms is too low, by up to about half where that atom is much the lighter. The layer is held still too, so the stretch of a heavy atom's bond to one of its light atoms can be several times too low. The layer's copies are spectators, and whatever the equation names is added to them. Every structure has that same count, which stay whole on the slab but are arranged anew, and its energy is taken against the layer alone, as its own search arranged it, which needn't be the lowest way. What is added can squeeze the spectators into the rest of a small cell, which can cost more than on a wide face at this coverage. Only a metal atom that is added, bare or in a complex, may bond to spectators, and not if one of its ligands is their like. Any other bond to one counts as another species, and so as another step. Whether such a layer would form, or last at a process's temperature, isn't tested here.", "the_layer_alone_in_rev-vdW-DF2": {"copies_by_their_bonds": {"I to 2 Al and 2 Co": 2}}, "known_errors": ["Against 9 binding energies of H, O and small molecules on Ru, Rh and Ir, derived from measurements, the mean absolute error was 0.33 eV (29% of the mean size) in rev-vdW-DF2, 0.49 (43%) in r²SCAN+rVV10, 0.33 (29%) in optB88-vdW and 0.29 (25%) in RPBE. In rev-vdW-DF2, all of them were too strong. RPBE's error is mostly that of NH₃ and two alkanes, which it binds too weakly or not at all. In rev-vdW-DF2, 7 differences between them of over 0.2 eV (0.61 on average) were 25% off, and 100% had the right sign. So rev-vdW-DF2 missed our pass mark (0.2 eV and 25%, with differences under 50% off and 85% right in sign). Trends between faces are barely tested. No measured case had a halogen, a precursor or a large ligand, or was on Mo or a compound.", "That check is of clean faces. Among spectators only two values were checked, water's binding among O on Ru and CO's barrier to burning among O on Rh (with 0.44 of a layer, against the measured 0.5), and the mean absolute error was 0.18 eV (20% of the mean size) in rev-vdW-DF2, 0.33 (37%) in r²SCAN+rVV10, 0.18 (21%) in optB88-vdW and 0.27 (30%) in RPBE. These are too few for a pass.", "A lower arrangement may exist. A fragment that is no step's reactant has seldom had such a start.", "Of 161 random states and tops on covered faces, a search twice as long from another seed found one lower by over 0.1 eV for 29 (18%), by 1.12 eV at most, and only a higher one for 25. It found one for 1 of the 2 that had none.", "In 14 random cases with no spin in the narrower cells, VASP's r²SCAN+rVV10 gave the saddles' heights over their two ends within 0.008 eV of this program's on average (1.0% of their mean size), and 0.04 eV at worst."], "search": "The learned potential PET-MAD relaxed 72 starts, and then 32 changes to the lowest. Another learned potential relaxed the lowest again. DFT relaxed 4 of the proposed structures.", "reaction": "4 CH4(g) + NH3(g) → CH3C(C)NC* + 8 H2(g)", "its_energy_eV": {"covered": {"rev-vdW-DF2": 4.5, "r²SCAN+rVV10": 5.06, "optB88-vdW": 4.53, "RPBE": 5.93, "range": "1.43 eV, 29% of their mean size (0.56 eV without RPBE)", "signs": "agree"}, "clean": {"rev-vdW-DF2": 4.57, "r²SCAN+rVV10": 5.21, "optB88-vdW": 4.6, "RPBE": 5.9}}, "rise_from_the_clean_face_eV": {"rev-vdW-DF2": -0.06, "r²SCAN+rVV10": -0.15, "optB88-vdW": -0.07, "RPBE": 0.03, "range": "0.18 eV, of values near zero (0.09 eV without RPBE)", "signs": "too near zero to tell"}, "in_rev-vdW-DF2": {"bonded": "C to 2 Al and 2 Co (×2)", "bonded_on_the_clean_face": "C to 2 Al and 2 Co (×2)", "bonds_to_the_slab_Å": {"C1–Co(s)": [1.85, 1.98], "C1–Al(s)": [2.44, 2.44], "C4–Co(s)": [1.89, 1.96], "C4–Al(s)": [2.29, 2.3]}, "own_bonds_Å": {"C1–N2": 1.29, "N2–C3": 1.38, "C3–C4": 1.4, "C3–C5": 1.49, "C5–H6": 1.1, "C5–H7": 1.1, "C5–H8": 1.1}, "bader_charge_e": -1.66, "bader_charges_e": {"C1": -0.08, "N2": -1.16, "C3": 0.41, "C4": -0.92, "C5": 0.04, "H6": 0.02, "H7": 0.02, "H8": 0.02}, "work_function_eV": {"the_layer_alone": 4.75, "with_it": 4.56}, "moment_of_the_cell_μB": 0.7, "wavenumbers_cm-1": "52 110 125 167 231 273 359 378 425 530 535 623 892 985 994 1187 1323 1350 1398 1418 1439 2935 2983 3035", "to_the_nearest_spectators_Å": ["C3–I(l) 4.01", "C3–I(l) 4.01"], "structure_Å": "C1 0.00 0.00 1.21; N2 -0.34 -0.48 2.36; C3 -1.14 -1.61 2.39; C4 -1.51 -2.13 1.14; C5 -1.54 -2.17 3.71; H6 -2.09 -1.43 4.30; H7 -2.17 -3.06 3.58; H8 -0.65 -2.45 4.30; Al(s) -1.65 1.31 -0.03; Al(s) 1.78 -1.11 -0.03; Co(s) 0.77 1.09 -0.07; Co(s) -0.74 -1.05 -0.30; Al(s) -3.16 -1.06 -0.03; Al(s) 0.05 -3.33 -0.03; Co(s) -2.32 -3.28 -0.11; I(l) -4.78 0.04 2.13; I(l) 1.63 -4.49 2.13"}, "doubts": ["Some of these results are doubtful; see the notes after them."], "notes_on_the_results": {"doubts": ["CH3C(C)NC* has a moment, but r²SCAN+rVV10 would make the whole slab a magnet. So that method ran without spin, and its energy includes rev-vdW-DF2's change with spin, of -0.01 eV.", "CH3C(C)NC* on the clean face has a moment, but r²SCAN+rVV10 would make the whole slab a magnet. So that method ran without spin, and its energy includes rev-vdW-DF2's change with spin, of -0.01 eV.", "CH3C(C)NC* on the clean face had the program's warning on its electronic state: unconfirmed state."]}, "run_times": ["a search for a fragment's layers with the learned potential PET-MAD (74 atoms): 1,195 s on 16 vCPUs (AMD EPYC).", "anneals by molecular dynamics, and relaxations with a learned potential, and not DFT (66 atoms): 81 s on one shared H100.", "relaxations with a learned potential, and not DFT, 2 runs (66 to 74 atoms): 1 to 2 s each on one shared H100.", "rev-vdW-DF2 relaxation of a slab in our DFT code, 8 runs (66 to 74 atoms): 41 to 314 s each on 16 vCPUs (AMD EPYC, Intel Xeon).", "rev-vdW-DF2 single point on a slab in our DFT code, with a search for lower electronic states, 5 runs (66 to 74 atoms): 15 to 459 s each on 16 vCPUs (AMD EPYC).", "a search for a fragment's poses with the learned potential PET-MAD (72 atoms): 450 s on 16 vCPUs (AMD EPYC).", "a search for a fragment's poses among spectators with the learned potential PET-MAD (74 atoms): 338 s on 16 vCPUs (Intel Xeon).", "r²SCAN+rVV10 single point on a slab in our DFT code, with a search for lower electronic states, 2 runs (66 to 74 atoms): 76 to 96 s each on 16 vCPUs (AMD EPYC).", "optB88-vdW single point on a slab in our DFT code, with a search for lower electronic states, 2 runs (66 to 74 atoms): 35 to 691 s each on 16 vCPUs (AMD EPYC).", "RPBE single point on a slab in our DFT code, with a search for lower electronic states, 2 runs (66 to 74 atoms): 45 to 532 s each on 16 vCPUs (AMD EPYC, Intel Xeon).", "rev-vdW-DF2 force constants of an adsorbate by finite differences in our DFT code, 2 runs (74 atoms): 448 to 605 s each on 16 vCPUs (Intel Xeon)."]}